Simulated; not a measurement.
{"formula": "Rb2HfIBr5", "space_group": "I4mm", "property": "band gap", "method": {"name": "HSE06, without phonons or spin–orbit coupling, but for the values that name the coupling", "program": "dft", "known_error": "In our tests on 150 semiconductors to which it gave 1 to 4 eV, HSE06 missed the measured gap by 0.3 eV on average, and was up to about 1 eV too narrow in ionic ones."}, "notes": ["The change that spin–orbit coupling makes to the gap is from HSE06 made self-consistent with it.", "In our tests on 16 gaps under 4 eV, HSE06 with the coupling was 0.2 eV narrower than measured on average, and it can be 1 eV narrower in an ionic crystal."], "structure": {"cell": {"a": 7.542, "c": 10.939}, "sites": [["Rb", "4b", 0, 0.5, 0], ["Hf", "2a", 0, 0, 0.2471], ["I", "2a", 0, 0, 0.5083], ["Br", "2a", 0, 0, 0.0088], ["Br", "8c", 0.2438, 0.2438, 0.2525]], "relaxed_in": "r²SCAN+rVV10", "starting_structure": "a calculated one from the Alexandria database"}, "values": {"band_gap_eV": 3.7, "gap_type": "direct", "valence_top_at": "Γ", "conduction_bottom_at": "Γ", "least_direct_gap_eV": 3.7, "band_gap_with_spin_orbit_eV": 3.39, "least_direct_gap_with_spin_orbit_eV": 3.39}, "ground_state": {"method": "r²SCAN+rVV10", "program": "dft", "energy_above_hull_meV_per_atom": 8, "band_gap_eV": 3.01, "band_gap_with_spin_orbit_eV": 2.7, "magnetic_order": "none"}, "run_times": {"this_property": ["HSE06 single point with band energies (9 atoms, 16 k-points, bands at 2 k-points): 9 s on 16 vCPUs (AMD EPYC).", "HSE06 single point (9 atoms, 16 k-points): 9 s on 16 vCPUs (Intel Xeon).", "HSE06+SOC single point (9 atoms, 16 k-points): 52 s on 16 vCPUs (Intel Xeon).", "Together these used 19 vCPU-minutes."]}}